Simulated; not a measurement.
{"formula": "Ca2MnNbO6", "space_group": "P2_1/c", "property": "relaxed structure and formation energy", "method": {"name": "r²SCAN", "program": "dft", "known_error": "On oxides and halides in our tests, it missed measured formation enthalpies by 0.07 eV per atom and volumes by 1% on average. Its competing phases and elements may have used any of our builds. Put on one zero, their energies agreed within 0.13 meV per atom in nine of ten, but about one magnetic run in fifty ended in another state."}, "notes": ["A learned potential took the relaxation's first steps, and DFT finished it. No distortion of lower symmetry was looked for, except any that an order of spins or orbitals brings, so the crystal may be unstable against one.", "The hull is built from a list of measured and predicted phases of these elements, in the same method. Most of those were relaxed by a learned potential and then loosely by DFT, which in a few left the potential's cell as it was.", "In our tests the cohesive energies of 22 transition metals missed by 0.4 eV per atom on average, and a compound carries its elements' errors in proportion.", "A label such as O1 counts that element's sites, in the structure's order.", "Our list of phases has no other structure of this formula, so none was compared.", "Without a U, r²SCAN can turn an insulating oxide or halide with moments into a metal.", "r²SCAN can give a metal moments that are too large, or that the real one lacks, and can choose the wrong order."], "caution": "Some of these results are doubtful; see the notes after them.", "values": {"formation_energy_eV_per_atom": -2.962, "energy_above_hull_meV_per_atom": 9, "cohesive_energy_eV_per_atom": 6.05, "band_gap_eV": 0.0, "states_at_fermi_level_per_eV_per_atom": 0.03, "unenhanced_sommerfeld_coefficient_mJ_per_K2_per_mol_of_atoms": 0.07, "density_g_per_cm3": 4.63, "volume_Å3_per_atom": 11.61, "magnetic_order": "antiferromagnetic", "kind_of_order_is_decided_in_this_method": true, "net_moment_μB_per_formula_unit": 0.0, "dimensions_of_bonding": 3, "is_polar": false, "nearest_neighbours_Å": {"Mn–O": 1.89, "Nb–O": 1.97, "Ca–O": 2.34}, "neighbours": {"Ca": "8 O at 2.34 to 2.66 Å [1 more O at 3.19 Å]", "Mn": "6 O (2 at 1.89, 2 at 2.07 and 2 at 2.08 Å) [MnO₆ octahedron, uneven bonds]", "Nb": "6 O (2 at 1.97, 2 at 1.98 and 2 at 2.01 Å) [NbO₆ octahedron]", "O1": "1 Mn at 1.89 Å, 1 Nb at 2.01 Å (Mn–O–Nb 150°) and 2 Ca at 2.36 and 2.44 Å", "O2": "1 Nb at 1.97 Å, 1 Mn at 2.08 Å (Nb–O–Mn 151°) and 3 Ca (1 at 2.34, 1 at 2.61 and 1 at 2.66 Å)", "O3": "1 Nb at 1.98 Å, 1 Mn at 2.07 Å (Nb–O–Mn 151°) and 3 Ca (1 at 2.37, 1 at 2.59 and 1 at 2.65 Å)"}, "shortest_distances_of_other_pairs_Å": {"Ca–Mn": 3.15, "Ca–Nb": 3.15, "Mn–Nb": 3.77, "Ca–Ca": 3.81}, "lowest_mixture_of_other_formulas": [{"formula": "Ca4Nb2O9", "space_group": "P2_1/c", "share_of_atoms": 0.375, "formation_energy_eV_per_atom": -3.243, "structure_is_from": "the Materials Project"}, {"formula": "CaMn2O4", "space_group": "Pbcm", "share_of_atoms": 0.35, "formation_energy_eV_per_atom": -2.498}, {"formula": "Ca2Nb2O7", "space_group": "P2_1", "share_of_atoms": 0.275, "formation_energy_eV_per_atom": -3.2, "structure_is_from": "the Materials Project"}], "energy_above_that_mixture_meV_per_atom": 9}, "structure": {"cell": {"a": 5.472, "b": 5.63, "c": 9.284, "beta": 125.71}, "sites": [["Ca", "4e", 0.2595, 0.0513, 0.7499], ["Mn", "2a", 0, 0, 0], ["Nb", "2d", 0.5, 0, 0.5], ["O", "4e", 0.1559, 0.0265, 0.2424], ["O", "4e", 0.2539, 0.6966, 0.0457], ["O", "4e", 0.3498, 0.2102, 0.0458]], "relaxed_in": "r²SCAN", "before_relaxation": {"source": "a calculated one from the Alexandria database", "space_group": "P2_1/c", "cell": {"a": 5.546, "b": 5.717, "c": 9.41, "beta": 125.65}, "sites": [["Ca", "4e", 0.2598, 0.0526, 0.7496], ["Mn", "2a", 0, 0, 0], ["Nb", "2d", 0.5, 0, 0.5], ["O", "4e", 0.1511, 0.0303, 0.243], ["O", "4e", 0.2546, 0.6951, 0.0477], ["O", "4e", 0.3548, 0.2098, 0.0486]]}}, "notes_on_the_results": {"notes": ["The states at the Fermi level are averaged over about 0.1 eV. Its bands overlap so little that this average may be what gives it most of them, so they and the Sommerfeld coefficient are only rough.", "Through its 8 O, Ca shares faces with 1 Mn and 1 Nb, edges with 4 Ca, 2 Mn and 2 Nb, and corners with 6 Ca, 1 Mn and 1 Nb. Through its 6 O, Mn shares faces with 2 Ca, edges with 4 Ca, and corners with 2 Ca and 6 Nb. Through its 6 O, Nb shares faces with 2 Ca, edges with 4 Ca, and corners with 2 Ca and 6 Mn.", "The formation energy is relative to fcc Ca, antiferromagnetic δ-Mn (lower in r²SCAN than its usual form), bcc Nb and O₂ molecules.", "Any gap is under 0.05 eV, as the valence and conduction bands touch or nearly do."]}, "run_times": {"relaxation_and_ground_state": ["The learned potential PET-OMat, first guess at the structure, which DFT may not use (20 atoms): 10 s on 4 vCPUs (AMD EPYC).", "r²SCAN single point (20 atoms, 36 k-points, spin-polarised): 16 s on 4 vCPUs (AMD EPYC).", "r²SCAN single point, 15 runs (spin-polarised): from 7 s (20 atoms, 100 k-points, light settings) to 70 s (40 atoms, 200 k-points) on 16 vCPUs, summing to 5.4 min.", "r²SCAN relaxation (20 atoms, 168 k-points, spin-polarised, 7 steps): 32 s on 16 vCPUs (AMD EPYC).", "r²SCAN single point with band energies, 2 runs (40 atoms, 200 k-points, spin-polarised): 3.1 min (bands at 220 k-points) and 3.5 min (bands at 14 k-points) on 16 vCPUs.", "Together these used 3.4 vCPU-hours."]}}